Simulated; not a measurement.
{"series": "A free film of ZrO2 with faces that come from the fluorite cube's {111}, 5 layers of cations thick, at its crystal's own lattice, with 2 × (O replaced by NH) on each face of the cell", "what_changes": "the phase and its face", "about": "These values are gathered from the members' own records, and the series may have further members that aren't given here. A pair of members is compared in the methods that have both. The methods disagree on it if two put it in opposite orders, each by more than any stated margin, and it's otherwise too close to tell if one is within that margin. Signs are counted likewise. A percentage is null where the mean size is within the margin. Agreement between methods doesn't show that they're right.", "quantities": [{"quantity": "the mean surface energy of its two faces, against free NH3 and H2O at 0 K, in J/m²", "methods_and_checks": ["Single points, in VASP unless another code is named, on r²SCAN+rVV10 structures that the learned potential PET-MAD searched, at 0 K with static nuclei. One-shot HSE06 is HSE06's energy and levels on r²SCAN+rVV10's orbitals, without self-consistency. It hasn't been checked against measurements. A search with twice the effort, from another seed, found a lower form, by over 0.02 J/m², in 3 of 34 films with an ending or moved ions that keep their phase. The largest gain was 0.09 J/m², or 8% of their mean surface energy. The records give the forms so found, but a film with no such start may have missed as much."], "members": [{"member": "cubic (Fm-3m), (111)", "note": "It has left its phase, as it was cut, and its middle fits the tetragonal (P4₂/nmc) crystal."}, {"member": "cubic P-43m (the rhombohedral R3m phase before any strain), (111)", "note": "It has left its phase, as it was cut, and its middle fits the tetragonal (P4₂/nmc) crystal. Its cut leaves two unlike faces."}, {"member": "monoclinic (P2₁/c), (-111)", "r²SCAN+rVV10": 2.083, "r²SCAN": 1.883, "PBEsol": 1.734, "LDA": 1.952, "one-shot HSE06": 1.727}, {"member": "monoclinic (P2₁/c), (111)", "r²SCAN+rVV10": 2.199, "r²SCAN": 1.997, "PBEsol": 1.855, "LDA": 2.092, "one-shot HSE06": 1.847}, {"member": "non-polar orthorhombic (Pbcn), (111)", "note": "A film that we count as having left this phase is 0.30 J/m² lower in r²SCAN+rVV10. ZrO2's free Pbcn crystal isn't quite a minimum in r²SCAN+rVV10. Any faces with which it leaves its phase are passed over, so its faces needn't be those that it has at other thicknesses. It may be partway to the tetragonal (P4₂/nmc) phase, whose crystal, turned and evenly strained, fits its middle better than its own does: the atoms are a root-mean-square 0.21 Å off, against 0.24. The bare film that its change counts from is only metastable, 0.29 J/m² over one that has left the phase, in r²SCAN+rVV10.", "r²SCAN+rVV10": 2.211, "r²SCAN": 2.082, "PBEsol": 1.868, "LDA": 1.988, "one-shot HSE06": 2.041}, {"member": "polar orthorhombic (Pca2₁), (111)", "note": "Its faces have over 11 μC/cm² of uncancelled charge."}, {"member": "tetragonal (P4₂/nmc), (101)", "r²SCAN+rVV10": 2.182, "r²SCAN": 1.981, "PBEsol": 1.872, "LDA": 2.096, "one-shot HSE06": 1.848}], "agreement": {"margin": 0.02, "all methods": {"on_each_member's_sign": {"agree": 4, "disagree": 0}, "on_each_pair's_order": {"agree": 3, "disagree": 2, "too_close_to_tell": 1}}, "r²SCAN against r²SCAN+rVV10": {"on_each_member's_sign": {"agree": 4, "disagree": 0}, "on_each_pair's_order": {"agree": 4, "disagree": 0, "too_close_to_tell": 2}, "mean_difference": -0.183, "mean_absolute_difference_as_percent_of_the_mean_size": 8.4, "mean_absolute_difference_in_changes_between_members_as_percent_of_their_mean_size": 54.9}, "PBEsol against r²SCAN+rVV10": {"on_each_member's_sign": {"agree": 4, "disagree": 0}, "on_each_pair's_order": {"agree": 3, "disagree": 0, "too_close_to_tell": 3}, "mean_difference": -0.336, "mean_absolute_difference_as_percent_of_the_mean_size": 15.5, "mean_absolute_difference_in_changes_between_members_as_percent_of_their_mean_size": 29.4}, "LDA against r²SCAN+rVV10": {"on_each_member's_sign": {"agree": 4, "disagree": 0}, "on_each_pair's_order": {"agree": 3, "disagree": 1, "too_close_to_tell": 2}, "mean_difference": -0.137, "mean_absolute_difference_as_percent_of_the_mean_size": 6.3, "mean_absolute_difference_in_changes_between_members_as_percent_of_their_mean_size": 108.5}, "one-shot HSE06 against r²SCAN+rVV10": {"on_each_member's_sign": {"agree": 4, "disagree": 0}, "on_each_pair's_order": {"agree": 4, "disagree": 0, "too_close_to_tell": 2}, "mean_difference": -0.303, "mean_absolute_difference_as_percent_of_the_mean_size": 14.0, "mean_absolute_difference_in_changes_between_members_as_percent_of_their_mean_size": 143.6}}}, {"quantity": "the film's energy over the compound's usual crystal, against free NH3 and H2O at 0 K, in meV per cation", "methods_and_checks": ["Single points, in VASP unless another code is named, on r²SCAN+rVV10 structures that the learned potential PET-MAD searched, at 0 K with static nuclei. One-shot HSE06 is HSE06's energy and levels on r²SCAN+rVV10's orbitals, without self-consistency. It hasn't been checked against measurements. A search with twice the effort, from another seed, found a lower form, by over 0.02 J/m², in 3 of 34 films with an ending or moved ions that keep their phase. The largest gain was 0.09 J/m², or 8% of their mean surface energy. The records give the forms so found, but a film with no such start may have missed as much."], "members": [{"member": "cubic (Fm-3m), (111)", "note": "It has left its phase, as it was cut, and its middle fits the tetragonal (P4₂/nmc) crystal.", "r²SCAN+rVV10": 662.3, "r²SCAN": 627.2, "PBEsol": 590.8, "LDA": 621.9, "one-shot HSE06": 600.7}, {"member": "cubic P-43m (the rhombohedral R3m phase before any strain), (111)", "note": "It has left its phase, as it was cut, and its middle fits the tetragonal (P4₂/nmc) crystal. Its cut leaves two unlike faces.", "r²SCAN+rVV10": 672.9, "r²SCAN": 636.3, "PBEsol": 602.8, "LDA": 638.5, "one-shot HSE06": 613.2}, {"member": "monoclinic (P2₁/c), (-111)", "r²SCAN+rVV10": 577.1, "r²SCAN": 521.7, "PBEsol": 480.3, "LDA": 540.6, "one-shot HSE06": 478.4}, {"member": "monoclinic (P2₁/c), (111)", "r²SCAN+rVV10": 678.4, "r²SCAN": 616.0, "PBEsol": 572.1, "LDA": 645.3, "one-shot HSE06": 569.7}, {"member": "non-polar orthorhombic (Pbcn), (111)", "note": "A film that we count as having left this phase is 0.30 J/m² lower in r²SCAN+rVV10. ZrO2's free Pbcn crystal isn't quite a minimum in r²SCAN+rVV10. Any faces with which it leaves its phase are passed over, so its faces needn't be those that it has at other thicknesses. It may be partway to the tetragonal (P4₂/nmc) phase, whose crystal, turned and evenly strained, fits its middle better than its own does: the atoms are a root-mean-square 0.21 Å off, against 0.24. The bare film that its change counts from is only metastable, 0.29 J/m² over one that has left the phase, in r²SCAN+rVV10.", "r²SCAN+rVV10": 807.6, "r²SCAN": 752.2, "PBEsol": 721.4, "LDA": 796.1, "one-shot HSE06": 722.7}, {"member": "polar orthorhombic (Pca2₁), (111)", "note": "Its faces have over 11 μC/cm² of uncancelled charge.", "r²SCAN+rVV10": 684.0, "r²SCAN": 637.7, "PBEsol": 602.9, "LDA": 659.4, "one-shot HSE06": 605.2}, {"member": "tetragonal (P4₂/nmc), (101)", "r²SCAN+rVV10": 680.0, "r²SCAN": 641.9, "PBEsol": 610.1, "LDA": 649.5, "one-shot HSE06": 621.2}], "agreement": {"margin": 3.0, "all methods": {"on_each_member's_sign": {"agree": 7, "disagree": 0}, "on_each_pair's_order": {"agree": 16, "disagree": 4, "too_close_to_tell": 1}}, "r²SCAN against r²SCAN+rVV10": {"on_each_member's_sign": {"agree": 7, "disagree": 0}, "on_each_pair's_order": {"agree": 16, "disagree": 3, "too_close_to_tell": 2}, "mean_difference": -47.0, "mean_absolute_difference_as_percent_of_the_mean_size": 6.9, "mean_absolute_difference_in_changes_between_members_as_percent_of_their_mean_size": 18.4}, "PBEsol against r²SCAN+rVV10": {"on_each_member's_sign": {"agree": 7, "disagree": 0}, "on_each_pair's_order": {"agree": 16, "disagree": 3, "too_close_to_tell": 2}, "mean_difference": -83.1, "mean_absolute_difference_as_percent_of_the_mean_size": 12.2, "mean_absolute_difference_in_changes_between_members_as_percent_of_their_mean_size": 23.9}, "LDA against r²SCAN+rVV10": {"on_each_member's_sign": {"agree": 7, "disagree": 0}, "on_each_pair's_order": {"agree": 20, "disagree": 0, "too_close_to_tell": 1}, "mean_difference": -30.1, "mean_absolute_difference_as_percent_of_the_mean_size": 4.4, "mean_absolute_difference_in_changes_between_members_as_percent_of_their_mean_size": 15.4}, "one-shot HSE06 against r²SCAN+rVV10": {"on_each_member's_sign": {"agree": 7, "disagree": 0}, "on_each_pair's_order": {"agree": 16, "disagree": 4, "too_close_to_tell": 1}, "mean_difference": -78.7, "mean_absolute_difference_as_percent_of_the_mean_size": 11.6, "mean_absolute_difference_in_changes_between_members_as_percent_of_their_mean_size": 33.8}}}, {"quantity": "the film's gap, in eV", "methods_and_checks": ["Single points, in VASP unless another code is named, on r²SCAN+rVV10 structures that the learned potential PET-MAD searched, at 0 K with static nuclei. One-shot HSE06 is HSE06's energy and levels on r²SCAN+rVV10's orbitals, without self-consistency. The crystals' ionisation energies in HSE06, one-shot or self-consistent, against 9 from photoemission on oxides and GaN: 7% off on average (our mark is 10%), and 3 are too large in size; the changes between them are 71% off (mark 50%), and 24 of 27 go the right way. This missed our marks. A search with twice the effort, from another seed, found a lower form, by over 0.02 J/m², in 3 of 34 films with an ending or moved ions that keep their phase. The largest gain was 0.09 J/m², or 8% of their mean surface energy. The records give the forms so found, but a film with no such start may have missed as much. With hydrogen on the faces, the levels depend on which of several nearly tied arrangements is lowest. In 33 of our first 94 watered films with several forms, those within 0.1 eV of each other differed by over 0.5 eV in the vacuum's step, and by up to 1.9 eV, or 30% of an ionisation energy. One-shot gaps are wider than self-consistent ones by 10% in TiO2, 32% in CeO2, and within 5% of them in our other compounds that had both."], "members": [{"member": "cubic (Fm-3m), (111)", "note": "It has left its phase, as it was cut, and its middle fits the tetragonal (P4₂/nmc) crystal.", "r²SCAN+rVV10": 3.48, "one-shot HSE06": 4.54}, {"member": "cubic P-43m (the rhombohedral R3m phase before any strain), (111)", "note": "It has left its phase, as it was cut, and its middle fits the tetragonal (P4₂/nmc) crystal. Its cut leaves two unlike faces.", "r²SCAN+rVV10": 3.48, "one-shot HSE06": 4.53}, {"member": "monoclinic (P2₁/c), (-111)", "r²SCAN+rVV10": 3.79, "one-shot HSE06": 4.85}, {"member": "monoclinic (P2₁/c), (111)", "r²SCAN+rVV10": 4.07, "one-shot HSE06": 5.15}, {"member": "non-polar orthorhombic (Pbcn), (111)", "note": "A film that we count as having left this phase is 0.30 J/m² lower in r²SCAN+rVV10. ZrO2's free Pbcn crystal isn't quite a minimum in r²SCAN+rVV10. Any faces with which it leaves its phase are passed over, so its faces needn't be those that it has at other thicknesses. It may be partway to the tetragonal (P4₂/nmc) phase, whose crystal, turned and evenly strained, fits its middle better than its own does: the atoms are a root-mean-square 0.21 Å off, against 0.24. The bare film that its change counts from is only metastable, 0.29 J/m² over one that has left the phase, in r²SCAN+rVV10.", "r²SCAN+rVV10": 3.86, "one-shot HSE06": 4.86}, {"member": "polar orthorhombic (Pca2₁), (111)", "note": "Its faces have over 11 μC/cm² of uncancelled charge.", "r²SCAN+rVV10": 3.19, "one-shot HSE06": 4.34}, {"member": "tetragonal (P4₂/nmc), (101)", "r²SCAN+rVV10": 3.49, "one-shot HSE06": 4.55}], "agreement": {"margin": 0.05, "one-shot HSE06 against r²SCAN+rVV10": {"on_each_member's_sign": {"agree": 7, "disagree": 0}, "on_each_pair's_order": {"agree": 17, "disagree": 0, "too_close_to_tell": 4}, "mean_difference": 1.07, "mean_absolute_difference_as_percent_of_the_mean_size": 29.4, "mean_absolute_difference_in_changes_between_members_as_percent_of_their_mean_size": 13.7}}}, {"quantity": "the crystal's ionisation energy through the film's faces, as their mean, in eV", "methods_and_checks": ["Single points, in VASP unless another code is named, on r²SCAN+rVV10 structures that the learned potential PET-MAD searched, at 0 K with static nuclei. One-shot HSE06 is HSE06's energy and levels on r²SCAN+rVV10's orbitals, without self-consistency. The crystals' ionisation energies in HSE06, one-shot or self-consistent, against 9 from photoemission on oxides and GaN: 7% off on average (our mark is 10%), and 3 are too large in size; the changes between them are 71% off (mark 50%), and 24 of 27 go the right way. This missed our marks. A search with twice the effort, from another seed, found a lower form, by over 0.02 J/m², in 3 of 34 films with an ending or moved ions that keep their phase. The largest gain was 0.09 J/m², or 8% of their mean surface energy. The records give the forms so found, but a film with no such start may have missed as much. With hydrogen on the faces, the levels depend on which of several nearly tied arrangements is lowest. In 33 of our first 94 watered films with several forms, those within 0.1 eV of each other differed by over 0.5 eV in the vacuum's step, and by up to 1.9 eV, or 30% of an ionisation energy. One-shot gaps are wider than self-consistent ones by 10% in TiO2, 32% in CeO2, and within 5% of them in our other compounds that had both."], "members": [{"member": "cubic (Fm-3m), (111)", "note": "It has left its phase, as it was cut, and its middle fits the tetragonal (P4₂/nmc) crystal."}, {"member": "cubic P-43m (the rhombohedral R3m phase before any strain), (111)", "note": "It has left its phase, as it was cut, and its middle fits the tetragonal (P4₂/nmc) crystal. Its cut leaves two unlike faces."}, {"member": "monoclinic (P2₁/c), (-111)", "r²SCAN+rVV10": 6.06, "one-shot HSE06": 6.79}, {"member": "monoclinic (P2₁/c), (111)", "r²SCAN+rVV10": 6.29, "one-shot HSE06": 7.02}, {"member": "non-polar orthorhombic (Pbcn), (111)", "note": "A film that we count as having left this phase is 0.30 J/m² lower in r²SCAN+rVV10. ZrO2's free Pbcn crystal isn't quite a minimum in r²SCAN+rVV10. Any faces with which it leaves its phase are passed over, so its faces needn't be those that it has at other thicknesses. It may be partway to the tetragonal (P4₂/nmc) phase, whose crystal, turned and evenly strained, fits its middle better than its own does: the atoms are a root-mean-square 0.21 Å off, against 0.24. The bare film that its change counts from is only metastable, 0.29 J/m² over one that has left the phase, in r²SCAN+rVV10.", "r²SCAN+rVV10": 6.89, "one-shot HSE06": 7.64}, {"member": "polar orthorhombic (Pca2₁), (111)", "note": "Its faces have over 11 μC/cm² of uncancelled charge."}, {"member": "tetragonal (P4₂/nmc), (101)", "r²SCAN+rVV10": 6.68, "one-shot HSE06": 7.4}], "agreement": {"margin": 0.05, "one-shot HSE06 against r²SCAN+rVV10": {"on_each_member's_sign": {"agree": 4, "disagree": 0}, "on_each_pair's_order": {"agree": 6, "disagree": 0}, "mean_difference": 0.733, "mean_absolute_difference_as_percent_of_the_mean_size": 11.3, "mean_absolute_difference_in_changes_between_members_as_percent_of_their_mean_size": 3.1}}}, {"quantity": "the energy of the change from the bare film, against free NH3 and H2O at 0 K, in eV for each (O replaced by NH)", "methods_and_checks": ["Single points, in VASP unless another code is named, on r²SCAN+rVV10 structures that the learned potential PET-MAD searched, at 0 K with static nuclei. One-shot HSE06 is HSE06's energy and levels on r²SCAN+rVV10's orbitals, without self-consistency. It hasn't been checked against measurements. A search with twice the effort, from another seed, found a lower form, by over 0.02 J/m², in 3 of 34 films with an ending or moved ions that keep their phase. The largest gain was 0.09 J/m², or 8% of their mean surface energy. The records give the forms so found, but a film with no such start may have missed as much."], "members": [{"member": "cubic (Fm-3m), (111)", "note": "It has left its phase, as it was cut, and its middle fits the tetragonal (P4₂/nmc) crystal.", "r²SCAN+rVV10": 0.845, "r²SCAN": 0.851, "PBEsol": 0.814, "LDA": 0.874, "one-shot HSE06": 0.784}, {"member": "cubic P-43m (the rhombohedral R3m phase before any strain), (111)", "note": "It has left its phase, as it was cut, and its middle fits the tetragonal (P4₂/nmc) crystal. Its cut leaves two unlike faces.", "r²SCAN+rVV10": 0.961, "r²SCAN": 0.982, "PBEsol": 0.917, "LDA": 0.943, "one-shot HSE06": 0.903}, {"member": "monoclinic (P2₁/c), (-111)", "r²SCAN+rVV10": 0.998, "r²SCAN": 1.03, "PBEsol": 0.903, "LDA": 0.911, "one-shot HSE06": 0.947}, {"member": "monoclinic (P2₁/c), (111)", "r²SCAN+rVV10": 0.98, "r²SCAN": 1.013, "PBEsol": 0.882, "LDA": 0.884, "one-shot HSE06": 0.933}, {"member": "non-polar orthorhombic (Pbcn), (111)", "note": "A film that we count as having left this phase is 0.30 J/m² lower in r²SCAN+rVV10. ZrO2's free Pbcn crystal isn't quite a minimum in r²SCAN+rVV10. Any faces with which it leaves its phase are passed over, so its faces needn't be those that it has at other thicknesses. It may be partway to the tetragonal (P4₂/nmc) phase, whose crystal, turned and evenly strained, fits its middle better than its own does: the atoms are a root-mean-square 0.21 Å off, against 0.24. The bare film that its change counts from is only metastable, 0.29 J/m² over one that has left the phase, in r²SCAN+rVV10.", "r²SCAN+rVV10": 1.017, "r²SCAN": 1.142, "PBEsol": 0.943, "LDA": 0.803, "one-shot HSE06": 1.236}, {"member": "polar orthorhombic (Pca2₁), (111)", "note": "Its faces have over 11 μC/cm² of uncancelled charge.", "r²SCAN+rVV10": 0.977, "r²SCAN": 1.013, "PBEsol": 0.909, "LDA": 0.906, "one-shot HSE06": 0.936}, {"member": "tetragonal (P4₂/nmc), (101)", "r²SCAN+rVV10": 1.022, "r²SCAN": 1.053, "PBEsol": 0.967, "LDA": 0.972, "one-shot HSE06": 0.977}], "agreement": {"margin": 0.03, "all methods": {"on_each_member's_sign": {"agree": 7, "disagree": 0}, "on_each_pair's_order": {"agree": 6, "disagree": 9, "too_close_to_tell": 6}}, "r²SCAN against r²SCAN+rVV10": {"on_each_member's_sign": {"agree": 7, "disagree": 0}, "on_each_pair's_order": {"agree": 13, "disagree": 0, "too_close_to_tell": 8}, "mean_difference": 0.0406, "mean_absolute_difference_as_percent_of_the_mean_size": 4.2, "mean_absolute_difference_in_changes_between_members_as_percent_of_their_mean_size": 58.6}, "PBEsol against r²SCAN+rVV10": {"on_each_member's_sign": {"agree": 7, "disagree": 0}, "on_each_pair's_order": {"agree": 11, "disagree": 0, "too_close_to_tell": 10}, "mean_difference": -0.0664, "mean_absolute_difference_as_percent_of_the_mean_size": 6.8, "mean_absolute_difference_in_changes_between_members_as_percent_of_their_mean_size": 48.5}, "LDA against r²SCAN+rVV10": {"on_each_member's_sign": {"agree": 7, "disagree": 0}, "on_each_pair's_order": {"agree": 6, "disagree": 5, "too_close_to_tell": 10}, "mean_difference": -0.0724, "mean_absolute_difference_as_percent_of_the_mean_size": 8.3, "mean_absolute_difference_in_changes_between_members_as_percent_of_their_mean_size": 138.9}, "one-shot HSE06 against r²SCAN+rVV10": {"on_each_member's_sign": {"agree": 7, "disagree": 0}, "on_each_pair's_order": {"agree": 13, "disagree": 0, "too_close_to_tell": 8}, "mean_difference": -0.012, "mean_absolute_difference_as_percent_of_the_mean_size": 7.7, "mean_absolute_difference_in_changes_between_members_as_percent_of_their_mean_size": 132.5}}}, {"quantity": "the mean surface stress, in N/m", "methods_and_checks": ["Single points, in VASP unless another code is named, on r²SCAN+rVV10 structures that the learned potential PET-MAD searched, at 0 K with static nuclei. One-shot HSE06 is HSE06's energy and levels on r²SCAN+rVV10's orbitals, without self-consistency. It hasn't been checked against measurements. A search with twice the effort, from another seed, found a lower form, by over 0.02 J/m², in 3 of 34 films with an ending or moved ions that keep their phase. The largest gain was 0.09 J/m², or 8% of their mean surface energy. The records give the forms so found, but a film with no such start may have missed as much."], "members": [{"member": "cubic (Fm-3m), (111)", "note": "It has left its phase, as it was cut, and its middle fits the tetragonal (P4₂/nmc) crystal."}, {"member": "cubic P-43m (the rhombohedral R3m phase before any strain), (111)", "note": "It has left its phase, as it was cut, and its middle fits the tetragonal (P4₂/nmc) crystal. Its cut leaves two unlike faces."}, {"member": "monoclinic (P2₁/c), (-111)", "r²SCAN+rVV10": 2.67}, {"member": "monoclinic (P2₁/c), (111)", "r²SCAN+rVV10": 2.7}, {"member": "non-polar orthorhombic (Pbcn), (111)", "note": "A film that we count as having left this phase is 0.30 J/m² lower in r²SCAN+rVV10. ZrO2's free Pbcn crystal isn't quite a minimum in r²SCAN+rVV10. Any faces with which it leaves its phase are passed over, so its faces needn't be those that it has at other thicknesses. It may be partway to the tetragonal (P4₂/nmc) phase, whose crystal, turned and evenly strained, fits its middle better than its own does: the atoms are a root-mean-square 0.21 Å off, against 0.24. The bare film that its change counts from is only metastable, 0.29 J/m² over one that has left the phase, in r²SCAN+rVV10.", "r²SCAN+rVV10": 4.4}, {"member": "polar orthorhombic (Pca2₁), (111)", "note": "Its faces have over 11 μC/cm² of uncancelled charge."}, {"member": "tetragonal (P4₂/nmc), (101)", "r²SCAN+rVV10": 4.91}]}]}